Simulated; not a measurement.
{"fragment": "Ta(CH3O)5", "formula": "TaC5H15O5", "face": "ε-TaN(10-11)", "about": "Part of a network of reactions for the thermal atomic layer deposition of TaN on itself. The slab was cut from the crystal at rev-vdW-DF2's lattice (a = 5.210, c = 2.913 Å), and is 9.2 Å thick, with its lowest 58% of atoms held and N outermost. In rev-vdW-DF2 it had the lowest surface energy of 12 endings with the film's own formula, of 4 low-index faces that aren't polar, each in its smallest cell. In rev-vdW-DF2's tests of this slab with Cl, CO and an adatom, a finer k-mesh than the energies' moved an energy of adsorption by up to 0.02 eV (0.7%), a wider cell (where the site was the same) by 0.006 eV (0.3%), and more held layers by 0.03 eV (1.1%), where the percentages are of those energies' mean size. Vibrations are taken on a rigid slab, so by the reduced mass the stretch of a bond to one of its N, other than H's, can be a quarter or more too low. The film is taken to be this form of the crystal, though it may grow in another, or be amorphous.", "method": "Plane-wave PAW DFT. rev-vdW-DF2 made the structures and vibrations, from starts that learned potentials proposed, and r²SCAN+rVV10, optB88-vdW and RPBE are single points on those structures. optB88-vdW is close kin to rev-vdW-DF2, so their agreement shows little, and RPBE has no dispersion, so it binds large fragments too weakly. A star marks what is adsorbed. Each fragment is alone in its cell on a clean face, where a film that grows is crowded and rough. Energies are electronic, with no zero-point energy unless they say so. The slab is Ta84N84, with its lowest 98 atoms held, in a cell of 1.96 nm² by 27.5 Å, with a dipole correction. Its k-mesh is 2×2 shifted for structures and 2×2 shifted for energies, which are extrapolated from a Gaussian smearing of 0.2 eV. Each energy had a search for lower electronic states. rev-vdW-DF2's also tested for a magnet, and the other methods have spin only where it found one. Free molecules and solids were relaxed in rev-vdW-DF2 too, in cells and meshes of their own, and each method has one cutoff for them and the slab. Atoms count as bonded within 1.22 times the sum of their covalent radii plus 0.1 Å, and hollows of different stacking aren't told apart. Wavenumbers are with the slab held still, so by the reduced mass the stretch of a bond to one of its atoms is too low, by up to about half where that atom is much the lighter.", "search": "The learned potential PET-MAD relaxed 112 starts, which were made by bringing the free molecule down onto the face, and as that could put its centre on the slab, 72 more that were docked. It then tried 96 changes to the lowest. Another learned potential relaxed 144 more starts. DFT relaxed 5 of the proposed structures.", "known_errors": ["Against 9 binding energies of H, O and small molecules on Ru, Rh and Ir, derived from measurements, the mean absolute error was 0.33 eV (29% of the mean size) in rev-vdW-DF2, 0.49 (43%) in r²SCAN+rVV10, 0.33 (29%) in optB88-vdW and 0.29 (25%) in RPBE. In rev-vdW-DF2, all of them were too strong. RPBE's error is mostly that of NH₃ and two alkanes, which it binds too weakly or not at all. In rev-vdW-DF2, 7 differences between them of over 0.2 eV (0.61 on average) were 25% off, and 100% had the right sign. So rev-vdW-DF2 missed our pass mark (0.2 eV and 25%, with differences under 50% off and 85% right in sign). Trends between faces are barely tested. No measured case had a halogen, a precursor or a large ligand, or was on Mo or a compound.", "In all 26 whole reactions that were checked against tabulated enthalpies (of metal halides, carbonyls and RuO₄), all four methods put the way from the gaseous precursor to the film too far uphill, by a mean 1.6 to 1.9 eV a molecule (47% to 57% of the mean size). Their spread doesn't show this error, and how it's shared among the steps is unknown.", "A random 75 early fragments were searched again, about three times as hard and from another seed. In rev-vdW-DF2 that found a state over 0.1 eV lower (3% of a mean formation energy) in 6 of them, by at most 0.8 eV. The larger ones among them had had about 50 to 65 starts on PET-MAD, where later ones have 112."], "first_starts_that_became_something_else_on_PET-MAD": {"Ta(CH3O)4* + CH3O*": 10}, "adsorption_energy_eV": {"reaction": "Ta(CH3O)5(g) → Ta(CH3O)5*", "rev-vdW-DF2": -4.59, "r²SCAN+rVV10": -5.16, "optB88-vdW": -4.81, "RPBE": -2.05, "range": "3.11 eV, 75% of their mean size (0.57 eV without RPBE)", "signs": "agree"}, "formation_energy_eV": {"reaction": "Ta(solid) + 5 CH4(g) + 5 H2O(g) → Ta(CH3O)5* + 7.5 H2(g)", "rev-vdW-DF2": -2.58, "r²SCAN+rVV10": -2.75, "optB88-vdW": -3.32, "RPBE": 1.2, "range": "4.52 eV, 184% of their mean size (0.74 eV without RPBE)", "signs": "differ, but only by RPBE's"}, "desorption": {"about": "Whole, by detailed balance with an ideal gas, assuming that every collision sticks with no barrier, on 15 sites a nm². It may react sooner. The adsorbate's atoms vibrate harmonically on a rigid slab, with imaginary modes and those under 50 cm⁻¹ raised to that, which understates the entropy of what is loosely bound.", "°C": [200, 300, 400], "rev-vdW-DF2_zero_point_change_on_adsorbing_eV": 0.06, "free_energy_of_adsorption_at_10_Pa_eV": {"rev-vdW-DF2": [-2.76, -2.39, -2.02], "r²SCAN+rVV10": [-3.34, -2.96, -2.59], "optB88-vdW": [-2.98, -2.61, -2.24], "RPBE": [-0.23, 0.15, 0.52]}, "log10_rate_constant_per_s": {"rev-vdW-DF2": [-25.8, -17.4, -11.6], "r²SCAN+rVV10": [-31.9, -22.5, -15.9], "optB88-vdW": [-28.1, -19.3, -13.2], "RPBE": [1.2, 4.9, 7.4], "range": [33.1, 27.4, 23.3], "range_without_RPBE": [6.1, 5.1, 4.3]}}, "in_rev-vdW-DF2": {"bonded": "Ta to 1 N and 4 Ta; O to 1 Ta (×3)", "bonds_to_the_slab_Å": {"Ta1–N(s)": [2.23], "Ta1–Ta(s)": [2.94, 3.1, 3.41, 3.41], "O6–Ta(s)": [2.09], "O11–Ta(s)": [2.04], "O26–Ta(s)": [2.08]}, "own_bonds_Å": {"Ta1–O6": 2.12, "C2–O6": 1.44, "Ta1–O11": 2.22, "C7–O11": 1.44, "Ta1–O16": 1.98, "C12–O16": 1.41, "Ta1–O21": 1.94, "C17–O21": 1.38, "Ta1–O26": 2.2, "C22–O26": 1.44}, "bader_charge_e": -0.69, "bader_charges_e": {"Ta1": 2.32, "C2": 0.45, "O6": -1.16, "C7": 0.46, "O11": -1.17, "C12": 0.54, "O16": -1.11, "C17": 0.56, "O21": -1.13, "C22": 0.46, "O26": -1.15}, "work_function_eV": {"clean": 4.27, "with_it": 3.79}, "d_band_centre_of_the_bonded_atoms_when_clean_eV": 0.9, "largest_move_of_a_slab_atom_Å": 0.21, "wavenumbers_cm-1": "43 46 72 75 81 89 97 115 122 131 145 155 166 174 185 193 205 224 225 239 268 273 284 287 329 334 345 377 431 445 460 479 512 961 987 997 1065 1089 1124 1126 1126 1128 1130 1138 1141 1143 1147 1149 1372 1394 1404 1406 1407 1417 1420 1424 1430 1432 1436 1438 1440 1448 1449 2565 2878 2890 2921 2933 2936 2938 2939 2952 2991 3005 3010 3032 3034 3053", "poses_and_their_eV_above_it_on_the_structures_mesh": [["Ta to 1 N and 4 Ta; O to 1 Ta (×3)", 0.0], ["Ta to 1 N and 4 Ta; O to 1 Ta (×3)", 0.06]], "structure_Å": "Ta1 0.00 0.00 1.52; C2 0.51 -3.02 2.39; H3 1.36 -3.71 2.47; H4 0.23 -2.63 3.38; H5 -0.34 -3.54 1.94; O6 0.92 -1.91 1.57; C7 -2.39 1.88 2.68; H8 -3.47 2.03 2.54; H9 -2.20 1.26 3.57; H10 -1.90 2.87 2.79; O11 -1.85 1.22 1.53; C12 0.29 0.13 4.58; H13 0.32 1.24 4.63; H14 -0.23 -0.24 5.48; H15 1.33 -0.24 4.60; O16 -0.40 -0.31 3.44; C17 2.02 2.42 2.21; H18 1.64 3.44 2.02; H19 2.79 2.16 1.42; H20 2.56 2.43 3.17; O21 0.99 1.50 2.23; C22 -2.63 -1.68 2.40; H23 -2.12 -1.50 3.36; H24 -2.93 -2.73 2.32; H25 -3.52 -1.04 2.32; O26 -1.70 -1.38 1.34; Ta(s) 0.36 0.76 -1.30; Ta(s) -2.01 -1.65 -0.70; Ta(s) 1.27 -1.99 -0.48; Ta(s) -2.21 1.73 -0.42; N(s) 1.71 -0.03 0.09"}, "doubts": ["Some of these results are doubtful; see the notes after them."], "notes_on_the_results": {"doubts": ["In DFT 1 of its 5 starts didn't stay whole, and the lowest of those became Ta(CH3O)4* + CH3O*, so this minimum may be a high and short-lived one, whose energy is no guide to how strongly the face binds it."]}, "run_times": ["a search for a fragment's poses with the learned potential PET-MAD (194 atoms): 5,226 s on 16 vCPUs (Intel Xeon).", "relaxations with a learned potential, and not DFT (194 atoms): 74 s on one shared H100.", "rev-vdW-DF2 relaxation of a slab, 6 runs (168 to 194 atoms): 202 to 8,631 s each on 16 vCPUs (AMD EPYC, Intel Xeon).", "a run of the DFT code that needed more memory, 2 runs (168 to 194 atoms): 312 to 517 s each on 16 vCPUs (AMD EPYC).", "rev-vdW-DF2 single point on a slab, with a search for lower electronic states, 2 runs (168 to 194 atoms): 599 to 890 s each on 32 vCPUs (AMD EPYC).", "r²SCAN+rVV10 single point on a slab, with a search for lower electronic states, 2 runs (168 to 194 atoms): 1,000 to 1,093 s each on 16 vCPUs (Intel Xeon).", "optB88-vdW single point on a slab, with a search for lower electronic states, 2 runs (168 to 194 atoms): 276 to 496 s each on 16 vCPUs (AMD EPYC, Intel Xeon).", "RPBE single point on a slab, with a search for lower electronic states, 2 runs (168 to 194 atoms): 167 to 431 s each on 16 vCPUs (AMD EPYC, Intel Xeon).", "rev-vdW-DF2 single point on a slab, with a search for lower electronic states (168 atoms): 192 s on 16 vCPUs (AMD EPYC).", "rev-vdW-DF2 force constants of an adsorbate by finite differences in the DFT code, 5 runs (194 atoms): 3,185 to 5,214 s each on 16 vCPUs (AMD EPYC, Intel Xeon)."]}